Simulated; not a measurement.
{"formula": "LaCu2As2", "space_group": "P4/nmm", "property": "plasma frequency and Fermi velocity", "method": {"name": "r²SCAN", "program": "The DFT code and BoltzTraP2 26.3.1", "known_error": "In our tests on 28 metals, its plasma frequencies missed the measured ones by 13% in the median and were mostly too high, most of all in the magnets Fe and FeSn, at 1.7 and 2.6 times the measured."}, "notes": ["BoltzTraP2 interpolated the bands from 720 irreducible k-points. The sums over the Fermi surface are at 300 K, without spin–orbit coupling. The plasma frequency is Drude's, unscreened. All electrons are taken to have one mean free path λ, which isn't calculated. Correlations that make electrons heavier are left out."], "caution": "The crystal's structure or ground state is in some doubt; see the notes after the results.", "values": {"plasma_frequency_eV": 4.16, "rms_fermi_velocity_1e5_m_per_s": 8.09, "resistivity_times_mean_free_path_1e-16_ohm_m2": 26.3, "lowest_plasma_frequency_eV": 1.07, "highest_plasma_frequency_eV": 5.04, "resistivity_times_mean_free_path_along_best_axis_1e-16_ohm_m2": 18.4, "resistivity_times_mean_free_path_along_worst_axis_1e-16_ohm_m2": 178}, "structure": {"origin_choice": 2, "cell": {"a": 4.382, "c": 9.612}, "sites": [["La", "2c", 0.25, 0.25, 0.2523], ["Cu", "2a", 0.75, 0.25, 0], ["Cu", "2c", 0.25, 0.25, 0.6191], ["As", "2b", 0.75, 0.25, 0.5], ["As", "2c", 0.25, 0.25, 0.8679]], "relaxed_in": "r²SCAN", "starting_structure": "a calculated one from the Alexandria database"}, "ground_state": {"method": "r²SCAN", "program": "dft", "energy_above_hull_meV_per_atom": 53, "magnetic_order": "none"}, "notes_on_the_results": {"notes": ["The plasma frequency is 5.04 eV in the ab plane and 1.07 along c, with a root mean square of 4.16. On their own k-mesh, these sums have 0.19 states per eV and atom at the Fermi level.", "The resistivity times λ is 18.4 × 10⁻¹⁶ Ω m² in the ab plane and 178 along c, with a harmonic mean of 26.3.", "The remaining notes are on the crystal's structure and ground state.", "The crystal lies 53 meV per atom above another structure of this formula, one built by analogy with a form of ThCu₂As₂, in space group Pnma."]}, "run_times": {"this_property": ["r²SCAN single point with band energies (10 atoms, 256 k-points, bands at 50 k-points): 38 s on 4 vCPUs (Intel Xeon).", "r²SCAN single point with band energies, 6 runs (10 atoms, 256 k-points): from 11 s (bands at 320 k-points) to 35 s (bands at 720 k-points) on 16 vCPUs, summing to 2.1 min.", "BoltzTraP2, band interpolation and Boltzmann transport, 4 runs (10 atoms): from 4 s (5 bands, 288 irreducible k-points) to 6 s (5 bands, 720 irreducible k-points) on 4 vCPUs (AMD EPYC), summing to 22 s.", "Together these used 38 vCPU-minutes."]}}